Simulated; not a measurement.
{"formula": "Ba2MnB6O12", "space_group": "R-3", "property": "surface energy and band edges", "of": {"face": "(0 0 0 1)", "termination": "Ba, with B3O6 at 0.72 Å beneath it as cut"}, "method": {"name": "r²SCAN+U (U = 1.7 eV on Mn) on a slab, with HSE06 for the band edges that are marked so", "program": "dft", "known_error": "Magnets with a gap are untested, and on ten faces of other crystals ionisation energies were on average 0.8 eV too low in r²SCAN and 0.4 eV off in HSE06, and up to 1.7 and 1.1 too low. No slab in those tests had a U."}, "notes": ["The slab was started in the crystal's magnetic order, and no other was tried at the face.", "The moments are sizes, for each element's outermost atoms, however deep those lie. Each is within a sphere whose radius is about 0.4 of its atom's shortest bond, so a change in that bond at the face changes the value by that alone.", "The cut breaks 13.7 Ba–O (2.76 Å) bonds per nm², for the two new faces together.", "With a U, the d or f electrons at a face may have several states, and no other was sought.", "The slab is bare and stoichiometric. A learned potential (PET-OMat) chose its cut and starting positions, from which r²SCAN+U relaxed it, with its middle held. A reconstruction may have been missed.", "The remaining notes are on the crystal's structure and ground state.", "In our tests on oxides of divalent Mn or Ni, the gap in r²SCAN with a U was mostly too narrow, by up to 1.8 eV.", "r²SCAN+U can choose the wrong magnetic order, or give one to a crystal that really has none."], "caution": "Some of these results are doubtful; see the notes after them.", "values": {"surface_energy_J_per_m2": 0.53, "ionisation_energy_eV": 3.96, "electron_affinity_eV": -0.19, "ionisation_energy_hse06_eV": 4.64, "electron_affinity_hse06_eV": -0.48, "tensile_surface_stress_averaged_over_directions_N_per_m": 0.0, "outer_atoms_move_out_from_slab_middle_A": {"Ba": -0.52}, "moment_within_spheres_of_topmost_atoms_μB": {"Mn": 4.28}, "their_moment_within_spheres_in_the_crystal_μB": {"Mn": 4.33}}, "structure": {"cell": {"a": 7.118, "c": 16.92}, "sites": [["Ba", "6c", 0, 0, 0.2105], ["Mn", "3a", 0, 0, 0], ["B", "18f", 0.0522, 0.2217, 0.5874], ["O", "18f", 0.0022, 0.7598, 0.0828], ["O", "18f", 0.0497, 0.2133, 0.4113]], "relaxed_in": "r²SCAN+U (U = 1.7 eV on Mn)", "starting_structure": "a measured one from the Crystallography Open Database", "slab": {"atoms": 63, "thickness_A": 16.9, "surface_cell": {"a": 7.12, "b": 7.12, "gamma": 120.0}}}, "ground_state": {"method": "r²SCAN+U", "program": "dft", "energy_above_hull_meV_per_atom": 0, "magnetic_order": "ferromagnetic", "kind_of_order_is_decided_in_this_method": false}, "notes_on_the_results": {"notes": ["The slab's lowest empty level lies 0.7 eV below the crystal's conduction band. It isn't counted as a state of the face, since it is bound by under 0.7 eV, if at all, and so probably spreads into the vacuum.", "Another cut of this face, which the learned potential puts about as low or lower, wasn't calculated to the end or failed a check.", "The remaining notes are on the crystal's structure and ground state.", "The magnetic order is undecided, since the lowest states are too close to rank with confidence.", "The gap depends on the order: in r²SCAN+U and on the same k-points, another state, with opposed spins and no net moment, has a gap that is 0.10 eV wider."]}, "run_times": {"this_property": ["The learned potential PET-OMat, first guess at the structure, which DFT may not use (21 atoms): 8 s on 4 vCPUs (Intel Xeon).", "The learned potential PET-OMat, screening and relaxations of candidate slabs, 4 runs: from 3.6 min (at most 96 atoms, 1 face) to 7.9 min (at most 96 atoms, 9 faces) on 16 vCPUs (Intel Xeon), summing to 24 min.", "r²SCAN+U relaxation in a fixed cell, 8 runs (spin-polarised, cell with vacuum): from 16 s (42 atoms, 9 k-points, 6 steps) to 2.3 min (126 atoms, 6 k-points, 5 steps) on 16 vCPUs (AMD EPYC), summing to 11 min.", "r²SCAN+U single point, 11 runs (spin-polarised): from 15 s (42 atoms, 30 k-points) to 90 s (126 atoms, 6 k-points, cell with vacuum) on 16 vCPUs (AMD EPYC), summing to 7.0 min.", "r²SCAN+U single point, 4 runs (spin-polarised): from 24 s (21 atoms, 45 k-points) to 35 s (42 atoms, 4 k-points, cell with vacuum) on 4 vCPUs (AMD EPYC), summing to 2.0 min.", "r²SCAN+U single point with band energies, 4 runs (spin-polarised, cell with vacuum): from 39 s (63 atoms, 9 k-points, bands at 8 k-points) to 4.0 min (126 atoms, 6 k-points, bands at 17 k-points) on 16 vCPUs (AMD EPYC), summing to 10 min.", "r²SCAN+U single point with band energies (21 atoms, 3×3×3 k-mesh, bands at 1 k-point, spin-polarised): 14 s on 4 vCPUs (AMD EPYC).", "HSE06 single point with band energies (21 atoms, 3×3×3 k-mesh, bands at 1 k-point, spin-polarised): 29 s on 16 vCPUs (AMD EPYC).", "HSE06 single point, 3 runs (spin-polarised, cell with vacuum): from 9.0 min (42 atoms, 4 k-points) to 28 min (84 atoms, 2 k-points) on 16 vCPUs (AMD EPYC), summing to 51 min.", "Together these used 28 vCPU-hours.", "These runs were for 4 cuts of its faces together."]}}